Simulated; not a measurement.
{"what": "the N 1s, W 4f, Hf 4f and O 1s XPS lines at a defect", "defect": "N in place of O", "place": "1.5 Å from the electrode's outer plane at interface 1", "stack": "monoclinic HfO₂(010) between W(110) electrodes", "series": ["XPS lines: Impurities in place of O at interface 1, in a stack of monoclinic HfO₂(010) between W(110) electrodes, by the element", "XPS lines: N in place of O at the interface, for monoclinic HfO₂ between electrodes, by the electrode"], "model": "The clean cell has 243 atoms and an area of 107 Å², with sides of 10.6 and 10.2 Å. It repeats the electrode and the oxide with no vacuum, so it's a shorted capacitor with two interfaces, whose outer planes of metal are 21.1 Å apart. The electrode is 5 atomic planes of bcc W(110). It's strained by +1.9% and −1.6% in the plane, to fit the oxide, which has r²SCAN's lattice. The oxide has its exact formula, with no further oxygen for the electrode. From interface 1 to 2, its planes of 8 cations have 8, 16, 16, 16, 16, 16, 16 and 8 O atoms before, between and after them. The learned potential PET-MAD annealed its faces from 2200 K, with springs that kept the electrode whole and the layers from mixing. r²SCAN took the lowest of 3 such stacks, tried 14 local disturbances on it (none of the last round lowered it by over 0.06 eV), and relaxed its atoms and period. It is one model, and a real interface has many structures.", "method": "XPS binding energies by ΔSCF in VASP 6.6.1, with plane waves to 420 eV and PAW potentials, in the meta-GGA r²SCAN, the meta-GGA LAK and the GGA PBEsol, each self-consistent. A binding energy is the total energy with one core electron taken from one atom, less the ground state's, with the atoms held. The valence electrons relax about the hole. The hole is spherical and has no spin, and the other core electrons are frozen, so there are no multiplets, spin–orbit splittings, satellites or widths. The structures were relaxed beforehand in our DFT code's r²SCAN. The runs have the one k-point (¼, ¼, 0), 0.2 eV of Gaussian smearing and no spin. The electron goes to the Fermi level, so the cell stays neutral. The hole's periodic images are removed by this study's own model of a Gaussian charge between grounded plates, with the oxide's calculated optical permittivity. The metal's electrons screen the hole, partly on its own atom, whose gain is counted in the bands within about 1 eV of the Fermi level. Holes are made only in the metal and within about 5.5 Å of it, since in so small a cell a further one and its images can pull the oxide's conduction band down to the Fermi level. The defect has the lowest form that a search found near its site, from starts that were built by rule or proposed by learned potentials. It's named as it was built, and its bonds show what it became. Only a few of the added and near atoms have a hole. Most near ones were picked for a bond to an added atom or for the largest change of their potential in our DFT code, so they aren't typical. The Fermi level sets its charge. Its own images are removed by that model too, with the static permittivity and a charge that is fitted to the far atoms' levels. The PAW files are Hf_sv_GW, N, O and W_sv_GW. Where mixing didn't settle, a run went on by direct minimisation, and any error from FEXCP is that first try's.", "known_errors": "Against measurements, this study's HSE06 values (r²SCAN's at metals) were off on average by 0.32 eV (28.4%) in 55 shifts of atoms at interfaces or defects (with the right sign in 50 of the 51 of 0.3 eV or more), 0.33 eV (12.1%) in 16 shifts between layers (with the right sign in 16 of the 16 of 0.3 eV or more) and 0.42 eV (42% of a typical shift of 1 eV) in 38 lines counted from another element's or from a metal's Fermi level. Our marks are 25% with nine right signs in ten for each of the first two groups, and 0.5 eV for the third. By those, the first misses. Without GeO₂'s values, whose miss led us to change Ge's PAW file, the first group was 0.29 eV (26.6%) off, and the first misses. 49 more measured values have no calculated one. A measured peak's assignment to a bonding is itself often inferred, and some were measured on another shell, as Ga's and Ge's 3d. Of the shifts in the first two groups, W's 3 were 0.08 eV (22%) off, too small; O's 12 were 0.50 eV (32.1%) off. As a test of the frozen core, HSE06's shifts between gas molecules were set against all-electron ΔSCF in PySCF: N 1s was, on average over 5 shifts, 0.07 eV (2%) off; W 4f was, in one shift, 0.20 eV (5%) too large; Hf 4f was, on average over 3 shifts, 0.29 eV (21%) too large; O 1s was, on average over 15 shifts, 0.02 eV (1%) off. The oxide's binding energies include this model's interface dipole, and are probably too high: against 18 measurements, such stacks' barriers for electrons in our DFT code's HSE06 were 0.8 eV off on average (25%) with oxidised interfaces and 1.3 eV (42%) with stoichiometric ones, mostly too low. In r²SCAN, in two stacks on Ru, a 4 × 4 mesh of k-points lowered the metal's line by 0.12 to 0.13 eV, which can be most of a metal atom's shift, and six of the oxide's by up to 0.06 eV (6% of a shift of 1 eV). In four stacks, twice the area moved eight of the oxide's lines by −0.07 to +0.12 eV. It raised most those whose hole draws part of an electron into the oxide, as happens where the barrier is low. ", "notes": ["With the defect, N244 lies 2.5 Å from the site of O77, on which it was put.", "No value is given where the hole and its periodic images pull an empty level of the oxide down to the Fermi level, and so draw electrons from the metal, which sudden photoemission need not do. That is so in r²SCAN, LAK and PBEsol for Hf205 in the clean stack and Hf208 in the clean stack.", "A hole within 3.5 Å of the metal can take much of an electron from it. Its value is then that of this well-screened state, which lies up to about 1 eV under the poorly screened one, may hold only part of the line's intensity, and doesn't count in a mean line. That is so in r²SCAN, LAK and PBEsol for Hf88 in the clean stack, Hf91 in the clean stack and Hf91 with the defect."], "conventions": "A shift is positive where the binding energy is higher, and counts from a layer's mean line in the clean stack: W 4f from that of the electrode and Hf 4f and O 1s from that of the monoclinic HfO₂(010). A mean line is that of the layer's regular inner atoms, with their mean initial state and the mean screening of up to three of them. In the oxide they are those 3 to 5.5 Å from the metal, which screens them more than it would a thick film, and so unevenly that this zero is uncertain by a few tenths of an eV. A shift's initial-state part is that of the core's Kohn–Sham level in the ground state, and its final-state part is the rest, which comes from how the hole is screened. Each binding energy is calculated as a difference from the same line in a gas, and put on an absolute scale by the measured N 1s at 405.56 eV in NH₃ (as given in Huang, J. Chem. Theory Comput., 20, 7990, 2024), W 4f₇/₂ at 37.92 eV in W(CO)₆ (as given in Chen, Lawrence Berkeley Laboratory preprint LBL-11443, 1980) and O 1s at 539.9 eV in H₂O (as given in Huang, J. Chem. Theory Comput., 20, 7990, 2024). A shift uses no measured value. Bader charges are our DFT code's, in r²SCAN, without the hole. Atoms keep their numbers in the clean stack. A depth counts from the plane that divides two layers, which an interface's own atoms can lie on either side of. Added atoms follow the last. A change is an atom's binding energy with the defect, less its own in the clean stack. Places in Å count from the defect's centre, with z across the layers.", "mean_lines_of_the_clean_stack": [{"line": "W 4f", "layer": "electrode", "inner_atoms": 15, "of_which_a_hole_counts_in_the_mean": 1, "shift_eV": "the zero", "W 4f₇/₂ binding energy from the Fermi level, eV": {"r²SCAN": 31.03, "LAK": 31.08, "PBEsol": 31.09}, "standard_deviation_of_their_initial_state_shifts_in_PBEsol_eV": 0.02}, {"line": "Hf 4f", "layer": "monoclinic HfO₂(010)", "inner_atoms": 13, "of_which_a_hole_counts_in_the_mean": 0, "shift_eV": "the zero", "standard_deviation_of_their_initial_state_shifts_in_PBEsol_eV": 0.19}, {"line": "O 1s", "layer": "monoclinic HfO₂(010)", "inner_atoms": 32, "of_which_a_hole_counts_in_the_mean": 3, "shift_eV": "the zero", "O 1s binding energy from the Fermi level, eV": {"r²SCAN": 530.94, "LAK": 530.86, "PBEsol": 531.07}, "standard_deviation_of_their_initial_state_shifts_in_PBEsol_eV": 0.31, "part of the line that is screening by the other layers, in the continuum model, eV": -0.29}], "the_same_atoms_in_the_clean_stack": [{"atom": "W61", "place": "in the electrode's outer plane at interface 1", "bonds_angstrom": {"O77": 2.04, "W64": 2.655, "W67": 2.66, "W49": 2.674, "W46": 2.746, "W73": 3.008, "W48": 3.063, "W65": 3.112, "W72": 3.147, "W47": 3.176}, "bader_charge": 0.24, "W 4f shift, eV": {"r²SCAN": 0.0, "LAK": 0.0, "PBEsol": -0.01}, "parts_of_PBEsol's_shift_eV": {"initial_state": 0.15, "final_state": -0.16}, "W 4f₇/₂ binding energy from the Fermi level, eV": {"r²SCAN": 31.02, "LAK": 31.08, "PBEsol": 31.09}}, {"atom": "Hf91", "place": "3.1 Å into the monoclinic HfO₂(010) from the electrode's outer plane at interface 1", "bonds_angstrom": {"O77": 2.009, "O107": 2.05, "O95": 2.091, "O97": 2.135, "O81": 2.18, "O101": 2.236}, "bader_charge": 2.62, "Hf 4f binding energy from the Fermi level, less that of gaseous HfF₄ from the vacuum, eV": {"r²SCAN": -8.75, "LAK": -8.63, "PBEsol": -8.72}, "its_gain_of_electrons_with_the_hole_in_r²SCAN": 0.43}, {"atom": "O102", "place": "4.1 Å into the monoclinic HfO₂(010) from the electrode's outer plane at interface 1", "bonds_angstrom": {"Hf86": 2.132, "Hf88": 2.137, "Hf114": 2.216, "Hf108": 2.292}, "bader_charge": -1.4, "O 1s shift, eV": {"r²SCAN": 0.58, "LAK": 0.56, "PBEsol": 0.55}, "parts_of_PBEsol's_shift_eV": {"initial_state": 0.65, "final_state": -0.1}, "O 1s binding energy from the Fermi level, eV": {"r²SCAN": 531.52, "LAK": 531.42, "PBEsol": 531.62}, "its_gain_of_electrons_with_the_hole_in_r²SCAN": -0.01}], "with_the_defect": [{"place": "1.5 Å outside the electrode's outer plane at interface 1", "new_bonds_angstrom": {"W62–N244": 2.1, "W65–N244": 2.19, "W66–N244": 2.16, "Hf86–N244": 2.13, "Hf89–N244": 2.39}, "broken_bonds_angstrom": {"O225–Hf233": 3.0}, "atoms_with_a_hole": [{"atom": "N244", "which": "added", "place": "1.5 Å outside the electrode's outer plane at interface 1", "bonds_angstrom": {"W62": 2.105, "Hf86": 2.134, "W66": 2.156, "W65": 2.192, "Hf89": 2.394}, "bader_charge": -1.69, "N 1s binding energy from the Fermi level, eV": {"r²SCAN": 397.16, "LAK": 396.99, "PBEsol": 397.49}}, {"atom": "W61", "which": "3.8 Å from the defect's centre", "place": "in the electrode's outer plane at interface 1", "bonds_angstrom": {"W49": 2.647, "W64": 2.669, "W46": 2.707, "W67": 2.722, "W62": 2.785, "W73": 2.845, "W65": 3.053, "W48": 3.063, "W72": 3.119, "W47": 3.152, "Hf91": 3.153}, "bader_charge": -0.3, "W 4f shift, eV": {"r²SCAN": -0.51, "LAK": -0.53, "PBEsol": -0.46}, "parts_of_PBEsol's_shift_eV": {"initial_state": -0.31, "final_state": -0.15}, "W 4f₇/₂ binding energy from the Fermi level, eV": {"r²SCAN": 30.51, "LAK": 30.54, "PBEsol": 30.63}, "change_eV": {"r²SCAN": -0.51, "LAK": -0.53, "PBEsol": -0.46}, "parts_of_PBEsol's_change_eV": {"initial_state": -0.46, "final_state": 0.0}}, {"atom": "Hf91", "which": "4.3 Å from the defect's centre", "place": "3.0 Å into the monoclinic HfO₂(010) from the electrode's outer plane at interface 1", "bonds_angstrom": {"O107": 2.081, "O95": 2.097, "O97": 2.157, "O101": 2.163, "O81": 2.179, "W61": 3.153}, "bader_charge": 2.37, "Hf 4f binding energy from the Fermi level, less that of gaseous HfF₄ from the vacuum, eV": {"r²SCAN": -8.91, "LAK": -8.83, "PBEsol": -8.77}, "its_gain_of_electrons_with_the_hole_in_r²SCAN": 0.7, "change_eV": {"r²SCAN": -0.16, "LAK": -0.2, "PBEsol": -0.05}, "parts_of_PBEsol's_change_eV": {"initial_state": 0.33, "final_state": -0.38}}, {"atom": "O102", "which": "4.0 Å from the defect's centre", "place": "4.1 Å into the monoclinic HfO₂(010) from the electrode's outer plane at interface 1", "bonds_angstrom": {"Hf88": 2.124, "Hf86": 2.162, "Hf114": 2.197, "Hf108": 2.29}, "bader_charge": -1.4, "O 1s shift, eV": {"r²SCAN": 0.49, "LAK": 0.48, "PBEsol": 0.45}, "parts_of_PBEsol's_shift_eV": {"initial_state": 0.51, "final_state": -0.06}, "O 1s binding energy from the Fermi level, eV": {"r²SCAN": 531.43, "LAK": 531.34, "PBEsol": 531.52}, "its_gain_of_electrons_with_the_hole_in_r²SCAN": 0.0, "change_eV": {"r²SCAN": -0.09, "LAK": -0.08, "PBEsol": -0.1}, "parts_of_PBEsol's_change_eV": {"initial_state": -0.14, "final_state": 0.04}}], "near_atoms_angstrom": {"N244": [0.0, 0.0, 0.0], "W62": [1.66, -0.43, -1.22], "Hf86": [-1.64, -0.64, 1.21], "W66": [-0.78, 1.53, -1.3], "W65": [-0.99, -1.17, -1.57], "Hf89": [1.11, 1.49, 1.51], "O99": [-0.31, 0.29, 2.61], "W63": [1.96, 2.33, -1.42], "O79": [3.42, -0.85, 0.03], "O103": [2.3, 0.38, 2.71], "O94": [-1.62, -2.24, 2.42], "W50": [0.46, 0.55, -3.61], "W61": [1.31, -3.18, -1.52], "W70": [-3.43, 0.86, -1.47], "O107": [1.12, -2.26, 2.91], "O102": [-2.91, 0.34, 2.66], "O78": [-3.57, -1.73, 0.66], "Hf91": [2.15, -3.41, 1.51]}, "PBEsol's initial-state changes of the near atoms' lines, with no hole, eV": {"W62 4f": 0.05, "Hf86 4f": -0.37, "W66 4f": 0.12, "W65 4f": 0.17, "Hf89 4f": 0.1, "O99 1s": -0.15, "W63 4f": -0.03, "O79 1s": 0.01, "O103 1s": -0.08, "O94 1s": -0.09, "W50 4f": 0.02, "W61 4f": -0.46, "W70 4f": -0.05, "O107 1s": 0.0, "O102 1s": -0.14, "O78 1s": -0.08}}], "agreement_of_the_functionals_on_the_changes": {"margin": 0.1, "all methods": {"on_each_atom's_sign": {"agree": 1, "disagree": 0, "too_close_to_tell": 2}, "on_each_pair's_order": {"agree": 2, "disagree": 0, "too_close_to_tell": 1}}, "LAK against r²SCAN": {"on_each_atom's_sign": {"agree": 2, "disagree": 0, "too_close_to_tell": 1}, "on_each_pair's_order": {"agree": 2, "disagree": 0, "too_close_to_tell": 1}, "mean_difference": -0.0167, "mean_absolute_difference_as_percent_of_the_mean_size": 9.2, "mean_absolute_difference_in_changes_between_atoms_as_percent_of_their_mean_size": 11.9}, "PBEsol against r²SCAN": {"on_each_atom's_sign": {"agree": 1, "disagree": 0, "too_close_to_tell": 2}, "on_each_pair's_order": {"agree": 2, "disagree": 0, "too_close_to_tell": 1}, "mean_difference": 0.05, "mean_absolute_difference_as_percent_of_the_mean_size": 22.4, "mean_absolute_difference_in_changes_between_atoms_as_percent_of_their_mean_size": 28.6}}, "median minutes for one hole on 32 CPUs, with each functional starting from the last one's orbitals": {"PBEsol": 19.2, "r²SCAN": 12.6, "LAK": 13.8}, "run_times": ["single points of the ground state in VASP, in PBEsol, then r²SCAN, then LAK, 2 runs (243 atoms): 2,683 to 3,023 s each on 32 vCPUs (AMD EPYC).", "single points with a core hole in VASP, in PBEsol, then r²SCAN, then LAK, 14 runs (243 atoms): 1,534 to 8,876 s each on 32 vCPUs (AMD EPYC, Intel Xeon)."]}